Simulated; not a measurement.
{"formula": "Mg3Ag4Al", "space_group": "I4/mmm", "property": "Bader charges", "method": {"name": "r²SCAN, with Bader's analysis of the density", "program": "our DFT code", "known_error": "In our tests on over 100 crystals, our DFT code's and VASP's mean charges of an element differed by 0.01 e in the median, and by about 0.3 e at most, in perchlorates, where our DFT code's match a calculation with all the electrons."}, "notes": ["A Bader charge is not an oxidation state: in a salt it's usually smaller, and in an alloy it also counts how the atoms share the space.", "Our own script averages the atoms' charges, and gives any maximum of the density on a bond between two like atoms of a non-metal or metalloid to those atoms.", "Electrons between the atoms, as in an electride, count as an atom's unless the density has a maximum there."], "structure": {"cell": {"a": 4.607, "c": 13.127}, "sites": [["Mg", "2a", 0, 0, 0], ["Mg", "4e", 0, 0, 0.2528], ["Ag", "8g", 0, 0.5, 0.12], ["Al", "2b", 0, 0, 0.5]], "relaxed_in": "r²SCAN", "starting_structure": "a calculated one from the Alexandria database"}, "values": {"mean_charges_e": {"Mg": 1.57, "Ag": -1.38, "Al": 0.83}, "mean_basin_volumes_Å3": {"Mg": 6.1, "Ag": 27.0, "Al": 13.2}}, "ground_state": {"method": "r²SCAN", "program": "our DFT code", "energy_above_hull_meV_per_atom": 0, "magnetic_order": "none"}, "run_times": {"this_property": ["Our DFT code, r²SCAN single point with Bader charges (8 atoms, 800 k-points): 17 s on 4 vCPUs (AMD EPYC)."]}}